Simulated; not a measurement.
{"material": "amorphous SiO₂/largely crystalline HfO₂ with an oxide layer of 50% Mo and 50% P", "family": "dipole layers between amorphous silica and largely crystalline hafnia", "design": {"dopant": "Mo", "codopant": "P", "share": 50}, "added_cations_1e14_per_cm2": {"Mo": 3.63, "P": 3.63}, "method": "Learned potentials made this structure. NEP89 quenched the two films, and PET-MAD relaxed them, and then, with every mass set to 25 u, melted the middle of the stack at 5000 K, held it at 3200 K for 4.5 ps, cooled it to 1400 K in 9 ps and then to 100 K, and relaxed it. r²SCAN at 500 eV (PAW, Γ point, dipole correction) then relaxed it for up to 12 steps, towards 0.12 eV/Å. Atoms tagged 0 stayed where the potentials put them, and those tagged 2 moved as one body. The undoped stacks' and crystalline oxides' values were calculated beforehand in the DFT code, with the same PAW files. A threshold shift is the vacuum step of a blank, which is the same stack with a layer of HfO₂, less this stack's. In trials with P alone, no chain of bonds joined the silica to the hafnia in 3 of 16 cells. The shift of such a cell is that of two separate faces with the oxide between them, and not of a bonded gate stack.", "check_against_measurements": "This method missed its check: for six elements, differences between mean shifts were 0.32 V off, where 0.25 was allowed and predicting no change gives 0.44. That supports a large change's direction, and not its size. The other quantities are unchecked. No measured shift was compared for Mo. No measured shift was compared for P.", "limits": "There is no silicon channel, gate metal or fixed charge, and the layer was put at the interface by hand. The potentials have no explicit long-range electrostatics. PET-MAD's energies favour large dipoles more than r²SCAN's do, so it probably exaggerates differences between layers. The slab's free faces can set its gap. The melt's height is fixed by an assumed volume for each oxide, which the added thickness mostly repeats.", "note": "This is one small glass. Its step scatters from glass to glass by 0.6 to 1.2 V, depending on the layer, so only the mean of many is a prediction. A state's shares are as the DFT code divides it among the atoms, and another division would give other shares.", "zero_of_the_shifts": "The blank only adds HfO₂ to HfO₂, which should shift nothing, yet its vacuum step lies 0.26 ± 0.05 V from that of the stack with no layer, for an unknown cause. So the zero of these shifts is unsure by about that much, and those from the blank were mostly more negative than the measured ones.", "threshold_shift_of_all_cells_V": {"mean": -0.335, "standard_error": 0.084, "cells": 124, "mean_from_the_stack_with_no_layer": -0.061}, "r2SCAN": {"vacuum_step_hafnia_less_silica_eV": -1.593, "slab_gap_eV": 1.315, "highest_filled_state_shares": {"Si": 0.0, "O": 0.94, "Hf": 0.01, "P": 0.04, "Mo": 0.0}, "lowest_empty_state_shares": {"Si": 0.0, "O": 0.41, "Hf": 0.03, "P": 0.0, "Mo": 0.56}, "threshold_shift_V": 0.221, "largest_force_left_eV_per_angstrom": 0.109, "dopants": {"Mo": {"effective_coordination_number": 4.18, "oxygen_bond_angstrom": 1.803, "share_of_its_oxygens_on_Si": 0.17, "share_of_its_oxygens_on_Hf": 0.44}, "P": {"effective_coordination_number": 3.87, "oxygen_bond_angstrom": 1.536, "share_of_its_oxygens_on_Si": 0.12, "share_of_its_oxygens_on_Hf": 0.62}}, "Si_O_Si_bridges": 45, "oxygens_on_one_Si": 6, "O_O_bonds": 0}, "structure_from_the_learned_potentials": {"cell_angstrom": [10.5, 10.5, 30.0], "elements": "Si Si Si O Si O Si O O O O Si Si Si Si O O Si O Si Si O O Si O Si O O Si O O Si O Si O Si Si O Si Si Si O O O O O O O O Si O O O O Si O O O O O O O O O O O O O O O O O O Hf Hf O O O O O O O O O Hf O O O O O O O O Hf O O O Hf O Hf O O Hf O Hf Hf Hf O O O Hf O O Hf Hf O O Hf O O Hf Hf O O O Hf Hf O O Hf Hf O Hf O O O O Hf Hf O O Hf O O O O P O O O O O P O Mo O O O O O O O O P O O P O Mo Mo O O Mo O", "tags": "101111000111011101011101101001101000010001110000010101001001000001010111211112112111222122212111221211221122222222112222112121111211212112121221111111111111111111111111111111", "positions_angstrom": [[3.0, 7.246, 10.882], [4.583, 10.281, 5.95], [5.601, 6.137, 10.948], [0.785, 0.677, 10.605], [10.064, 8.603, 11.382], [8.304, 3.945, 9.962], [7.96, 3.932, 8.335], [3.571, 0.845, 5.192], [2.392, 4.998, 7.454], [2.273, 3.627, 12.558], [6.086, 6.826, 9.555], [6.96, 4.78, 13.3], [2.43, 1.911, 5.709], [2.212, 10.415, 10.849], [4.22, 3.384, 10.057], [3.131, 0.675, 9.742], [4.439, 0.126, 7.553], [1.722, 4.525, 11.306], [9.932, 1.533, 7.208], [9.139, 3.712, 11.372], [9.704, 0.783, 10.936], [4.436, 7.071, 11.584], [4.771, 2.489, 8.73], [1.616, 9.521, 13.516], [5.134, 4.647, 10.438], [3.667, 1.329, 8.354], [3.225, 6.63, 9.404], [2.744, 3.464, 5.28], [8.448, 7.494, 6.506], [0.26, 8.832, 9.862], [2.309, 0.093, 12.481], [3.612, 7.319, 6.237], [1.977, 6.135, 11.536], [7.721, 10.218, 5.768], [0.664, 5.128, 5.588], [2.115, 6.365, 8.285], [6.062, 6.389, 7.975], [9.324, 2.131, 11.709], [2.249, 4.91, 5.829], [8.604, 1.15, 8.062], [9.87, 1.815, 5.604], [2.649, 3.906, 10.056], [0.621, 8.534, 12.623], [9.296, 7.264, 10.724], [9.361, 3.34, 5.267], [0.924, 1.578, 5.139], [7.606, 2.42, 7.877], [9.434, 7.773, 7.784], [8.337, 8.736, 5.466], [10.073, 7.492, 9.236], [4.711, 6.505, 7.115], [4.312, 2.407, 11.391], [7.852, 10.403, 7.381], [9.198, 9.937, 11.706], [9.651, 4.77, 6.01], [9.295, 4.494, 7.583], [0.653, 6.321, 8.956], [6.132, 10.405, 5.423], [3.072, 6.178, 5.18], [8.402, 4.296, 12.707], [4.128, 8.732, 5.65], [7.008, 7.414, 7.2], [8.808, 6.131, 5.676], [6.715, 4.896, 7.965], [2.352, 7.602, 7.246], [1.537, 6.866, 19.272], [8.712, 0.802, 5.025], [2.633, 8.816, 10.747], [2.51, 1.845, 7.336], [8.876, 0.816, 9.567], [6.57, 5.942, 12.222], [0.136, 4.309, 11.147], [8.709, 1.697, 24.902], [3.051, 7.038, 20.847], [5.748, 1.712, 19.2], [7.426, 1.477, 21.072], [7.304, 0.22, 15.142], [8.679, 3.448, 22.947], [4.435, 3.634, 19.121], [4.649, 1.81, 21.158], [1.024, 8.683, 24.975], [4.595, 8.579, 21.292], [2.14, 1.725, 16.658], [2.106, 5.101, 20.932], [4.834, 5.185, 23.432], [8.713, 8.69, 24.911], [8.676, 10.436, 22.955], [9.418, 8.805, 21.432], [5.953, 3.439, 23.135], [3.463, 1.69, 24.914], [8.682, 6.947, 22.946], [6.9, 3.398, 19.5], [0.709, 6.942, 23.146], [3.31, 3.416, 20.832], [3.836, 7.178, 15.846], [9.919, 5.296, 21.098], [3.465, 8.68, 24.902], [7.423, 6.938, 24.528], [2.076, 8.748, 21.023], [10.089, 5.194, 23.433], [6.759, 5.239, 14.877], [9.852, 3.295, 19.418], [7.418, 3.443, 24.528], [3.43, 6.919, 22.954], [5.917, 5.248, 19.572], [3.148, 10.375, 20.769], [10.089, 8.688, 23.445], [3.424, 10.442, 22.957], [3.424, 3.43, 22.948], [3.463, 5.176, 24.908], [10.09, 1.691, 23.44], [1.022, 1.691, 24.97], [1.02, 5.191, 24.966], [7.421, 10.44, 24.536], [8.591, 6.909, 20.807], [1.916, 3.243, 19.042], [0.701, 3.441, 23.149], [2.174, 10.437, 24.545], [6.274, 8.686, 24.959], [0.702, 10.438, 23.162], [0.65, 1.599, 19.623], [5.526, 8.504, 19.261], [6.268, 5.19, 24.957], [3.239, 9.529, 16.365], [8.71, 5.198, 24.898], [0.703, 4.858, 19.464], [3.463, 3.001, 17.315], [8.549, 9.499, 17.209], [4.357, 6.847, 19.275], [2.173, 6.933, 24.538], [8.399, 3.409, 20.818], [9.884, 1.528, 21.329], [4.832, 1.69, 23.438], [7.436, 5.187, 21.052], [6.27, 1.696, 24.961], [1.85, 0.155, 18.958], [7.132, 9.539, 20.341], [4.841, 8.684, 23.435], [1.434, 10.435, 16.792], [5.948, 10.44, 23.151], [7.126, 3.193, 16.328], [2.173, 3.437, 24.536], [5.955, 6.935, 23.137], [4.667, 5.089, 21.287], [7.883, 8.016, 14.984], [5.997, 8.803, 17.399], [6.334, 4.422, 16.25], [10.075, 1.008, 17.401], [2.055, 1.672, 21.07], [5.221, 9.001, 14.844], [3.871, 4.978, 13.824], [1.517, 6.182, 14.534], [0.356, 7.295, 18.308], [6.939, 7.103, 19.688], [4.064, 3.171, 13.08], [2.908, 8.586, 14.026], [9.478, 0.02, 19.399], [4.849, 1.67, 17.514], [4.691, 10.369, 19.444], [2.304, 4.65, 16.544], [0.975, 10.141, 14.833], [5.887, 3.532, 13.172], [6.397, 5.372, 17.484], [3.829, 8.659, 15.286], [4.754, 4.189, 16.113], [0.057, 5.869, 17.76], [8.806, 0.298, 17.92], [0.724, 8.413, 17.382], [2.932, 5.646, 15.234], [7.012, 9.2, 15.816], [9.649, 7.583, 19.219], [7.552, 1.06, 18.259], [8.444, 10.444, 21.014], [3.81, 1.974, 14.206]]}, "structure_after_r2SCAN": {"cell_angstrom": [10.5, 10.5, 30.0], "elements": "Si Si Si O Si O Si O O O O Si Si Si Si O O Si O Si Si O O Si O Si O O Si O O Si O Si O Si Si O Si Si Si O O O O O O O O Si O O O O Si O O O O O O O O O O O O O O O O O O Hf Hf O O O O O O O O O Hf O O O O O O O O Hf O O O Hf O Hf O O Hf O Hf Hf Hf O O O Hf O O Hf Hf O O Hf O O Hf Hf O O O Hf Hf O O Hf Hf O Hf O O O O Hf Hf O O Hf O O O O P O O O O O P O Mo O O O O O O O O P O O P O Mo Mo O O Mo O", "tags": "101111000111011101011101101001101000010001110000010101001001000001010111211112112111222122212111221211221122222222112222112121111211212112121221111111111111111111111111111111", "positions_angstrom": [[3.032, 7.219, 10.863], [4.583, 10.281, 5.95], [5.643, 6.165, 10.914], [0.814, 0.643, 10.64], [10.102, 8.601, 11.363], [8.352, 3.943, 9.941], [7.96, 3.932, 8.335], [3.571, 0.845, 5.192], [2.392, 4.998, 7.454], [2.404, 3.599, 12.554], [6.093, 6.865, 9.528], [7.129, 4.866, 13.165], [2.43, 1.911, 5.709], [2.252, 10.385, 10.804], [4.281, 3.386, 10.044], [3.144, 0.679, 9.726], [4.439, 0.126, 7.553], [1.814, 4.487, 11.311], [9.932, 1.533, 7.208], [9.237, 3.699, 11.309], [9.728, 0.764, 10.933], [4.469, 7.063, 11.568], [4.771, 2.489, 8.73], [1.794, 9.465, 13.393], [5.184, 4.657, 10.442], [3.667, 1.329, 8.354], [3.245, 6.587, 9.392], [2.744, 3.464, 5.28], [8.448, 7.494, 6.506], [0.266, 8.848, 9.826], [2.474, 0.078, 12.406], [3.612, 7.319, 6.237], [2.031, 6.102, 11.538], [7.721, 10.218, 5.768], [0.664, 5.128, 5.588], [2.115, 6.365, 8.285], [6.062, 6.389, 7.975], [9.357, 2.126, 11.684], [2.249, 4.91, 5.829], [8.604, 1.15, 8.062], [9.87, 1.815, 5.604], [2.718, 3.887, 10.049], [0.733, 8.525, 12.538], [9.328, 7.264, 10.719], [9.361, 3.34, 5.267], [0.924, 1.578, 5.139], [7.606, 2.42, 7.877], [9.434, 7.773, 7.784], [8.337, 8.736, 5.466], [10.084, 7.497, 9.227], [4.711, 6.505, 7.115], [4.435, 2.397, 11.362], [7.852, 10.403, 7.381], [9.229, 9.92, 11.71], [9.651, 4.77, 6.01], [9.295, 4.494, 7.583], [0.661, 6.325, 8.959], [6.132, 10.405, 5.423], [3.072, 6.178, 5.18], [8.564, 4.37, 12.619], [4.128, 8.732, 5.65], [7.008, 7.414, 7.2], [8.808, 6.131, 5.676], [6.715, 4.896, 7.965], [2.352, 7.602, 7.246], [1.93, 6.893, 18.967], [8.712, 0.802, 5.025], [2.658, 8.781, 10.672], [2.51, 1.845, 7.336], [8.914, 0.797, 9.556], [6.704, 6.019, 12.107], [0.246, 4.243, 11.084], [9.184, 1.695, 24.557], [3.491, 7.034, 20.517], [6.186, 1.713, 18.871], [7.887, 1.462, 20.748], [7.494, 0.314, 14.776], [9.154, 3.446, 22.603], [4.885, 3.614, 18.812], [5.106, 1.809, 20.836], [1.5, 8.681, 24.631], [5.047, 8.579, 20.951], [2.489, 1.758, 16.425], [2.558, 5.099, 20.571], [5.309, 5.183, 23.087], [9.188, 8.688, 24.567], [9.151, 10.434, 22.611], [9.881, 8.806, 21.087], [6.428, 3.437, 22.791], [3.938, 1.688, 24.569], [9.157, 6.945, 22.602], [7.346, 3.397, 19.197], [1.184, 6.94, 22.802], [3.749, 3.401, 20.507], [4.122, 7.228, 15.68], [10.386, 5.312, 20.732], [3.94, 8.678, 24.557], [7.898, 6.936, 24.183], [2.529, 8.744, 20.734], [10.564, 5.192, 23.088], [7.025, 5.382, 14.712], [10.313, 3.294, 19.095], [7.893, 3.441, 24.183], [3.905, 6.917, 22.609], [6.362, 5.246, 19.297], [3.605, 10.363, 20.448], [10.564, 8.686, 23.1], [3.899, 10.44, 22.612], [3.9, 3.428, 22.603], [3.938, 5.174, 24.563], [10.565, 1.689, 23.095], [1.498, 1.689, 24.626], [1.495, 5.189, 24.621], [7.896, 10.438, 24.191], [9.042, 6.907, 20.482], [2.374, 3.223, 18.746], [1.176, 3.439, 22.805], [2.649, 10.435, 24.201], [6.749, 8.684, 24.615], [1.178, 10.436, 22.817], [1.105, 1.605, 19.297], [5.967, 8.494, 18.909], [6.743, 5.188, 24.612], [3.65, 9.634, 16.055], [9.185, 5.196, 24.554], [1.158, 4.859, 19.096], [3.881, 2.99, 17.022], [8.966, 9.602, 16.737], [4.774, 6.861, 18.943], [2.648, 6.931, 24.194], [8.854, 3.398, 20.48], [10.345, 1.491, 20.973], [5.308, 1.688, 23.093], [7.91, 5.174, 20.744], [6.746, 1.694, 24.616], [2.275, 0.12, 18.679], [7.589, 9.543, 19.996], [5.316, 8.682, 23.09], [1.833, 10.456, 16.552], [6.424, 10.438, 22.807], [7.488, 3.295, 16.079], [2.648, 3.435, 24.192], [6.43, 6.933, 22.792], [5.106, 5.095, 20.966], [8.242, 8.173, 14.475], [6.46, 8.799, 17.05], [6.676, 4.511, 16.04], [10.493, 1.083, 17.092], [2.505, 1.668, 20.755], [5.53, 8.917, 14.502], [4.014, 5.043, 13.674], [1.711, 6.307, 14.528], [0.757, 7.314, 17.994], [7.35, 7.109, 19.438], [4.232, 3.199, 13.022], [3.137, 8.549, 13.823], [9.889, -0.014, 19.017], [5.25, 1.646, 17.204], [5.152, 10.362, 19.125], [2.634, 4.668, 16.432], [1.186, 10.095, 14.704], [6.047, 3.627, 13.072], [6.783, 5.452, 17.265], [4.143, 8.662, 15.014], [5.109, 4.266, 15.914], [0.462, 5.898, 17.432], [9.226, 0.336, 17.551], [1.149, 8.426, 17.078], [3.155, 5.716, 15.119], [7.35, 9.262, 15.413], [10.024, 7.611, 18.858], [7.975, 1.084, 17.919], [8.914, 10.432, 20.659], [4.062, 2.056, 14.225]]}, "run_times": ["melt and quench of 2 cells with the learned potential PET-MAD, 64 runs (174 atoms): 2,265 to 5,448 s each on 4 vCPUs (AMD EPYC, Intel Xeon).", "r²SCAN relaxation, 127 runs (174 atoms): 117 to 1,138 s each on 16 vCPUs (AMD EPYC, Intel Xeon).", "HSE06 single point, 4 runs (174 atoms): 547 to 857 s each on 16 vCPUs (AMD EPYC)."]}